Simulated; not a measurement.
{"material": "amorphous SiO₂/largely crystalline HfO₂ with an oxide layer of 50% B and 50% Ca, at 10.9×10¹⁴ cations/cm²", "family": "thinner and thicker dipole layers between amorphous silica and largely crystalline hafnia", "design": {"dopant": "B", "codopant": "Ca", "share": 50, "cations": 12}, "added_cations_1e14_per_cm2": {"B": 5.44, "Ca": 5.44}, "method": "Learned potentials made this structure. NEP89 quenched the two films, and PET-MAD relaxed them, and then, with every mass set to 25 u, melted the middle of the stack at 5000 K, held it at 3200 K for 4.5 ps, cooled it to 1400 K in 9 ps and then to 100 K, and relaxed it. r²SCAN at 500 eV (PAW, Γ point, dipole correction) then relaxed it for up to 12 steps, towards 0.12 eV/Å. Atoms tagged 0 stayed where the potentials put them, and those tagged 2 moved as one body. The undoped stacks' and crystalline oxides' values were calculated beforehand in the DFT code, with the same PAW files. A threshold shift is the vacuum step of a blank, which is the same stack with a layer of HfO₂, less this stack's. The blank's layer has as many cations as this one. What HSE06 adds to the blank is taken from a blank with eight. No cell was tested for whether bonds still join the silica to the hafnia.", "check_against_measurements": "At this dose the method failed its check. With La, Al and Y, mean shifts from the blank were 0.37 V off, where predicting no shift gives 0.29, though the three came out in the measured order. From the stack with no layer, which wasn't the check's zero, they were 0.20 V off. The measured values were interpolated or scaled from other doses, and the other elements and quantities are unchecked at this one. No measured shift was compared for B. No measured shift was compared for Ca.", "limits": "There is no silicon channel, gate metal or fixed charge, and the layer was put at the interface by hand. The potentials have no explicit long-range electrostatics. PET-MAD's energies favour large dipoles more than r²SCAN's do, so it probably exaggerates differences between layers. The slab's free faces can set its gap. The melt's height is fixed by an assumed volume for each oxide, which the added thickness mostly repeats.", "note": "This is one small glass. Its step scatters from glass to glass by 0.6 to 1.2 V, depending on the layer, so only the mean of many is a prediction. A state's shares are as the DFT code divides it among the atoms, and another division would give other shares.", "zero_of_the_shifts": "The blank only adds HfO₂ to HfO₂, which should shift nothing, yet its vacuum step lies 0.41 ± 0.05 V from that of the stack with no layer, for an unknown cause. So the zero of these shifts is unsure by about that much, and those from the blank were mostly more negative than the measured ones.", "threshold_shift_of_all_cells_V": {"mean": -0.853, "standard_error": 0.074, "cells": 128, "mean_from_the_stack_with_no_layer": -0.443}, "r2SCAN": {"vacuum_step_hafnia_less_silica_eV": -1.149, "slab_gap_eV": 4.149, "highest_filled_state_shares": {"Si": 0.05, "O": 0.94, "Hf": 0.0, "Ca": 0.01, "B": 0.0}, "lowest_empty_state_shares": {"Si": 0.0, "O": 0.38, "Hf": 0.6, "Ca": 0.01, "B": 0.01}, "threshold_shift_V": -0.845, "largest_force_left_eV_per_angstrom": 0.345, "dopants": {"B": {"effective_coordination_number": 3.12, "oxygen_bond_angstrom": 1.39, "share_of_its_oxygens_on_Si": 0.17, "share_of_its_oxygens_on_Hf": 0.56}, "Ca": {"effective_coordination_number": 5.23, "oxygen_bond_angstrom": 2.382, "share_of_its_oxygens_on_Si": 0.28, "share_of_its_oxygens_on_Hf": 0.56}}, "Si_O_Si_bridges": 45, "oxygens_on_one_Si": 6, "O_O_bonds": 0}, "structure_from_the_learned_potentials": {"cell_angstrom": [10.5, 10.5, 30.0], "elements": "Si Si Si O O Si O Si O O O O O Si O Si O Si O O O Si O O Si O O O O O Si Si Si O Si Si O Si O O O O Si O Si O O O O O Si Si O O O Si Si O O O Si O O Si O O O O O O O O O O Hf O Hf Hf Hf O O Hf O O O O O O Hf Hf O Hf Hf O O Hf Hf O O Hf Hf Hf O O O Hf O Hf O Hf Hf O O O O O Hf O O Hf O O O O O O O O O O Hf O O O O O Hf O O Hf O O O Hf O Ca O O Ca O O O B B O Ca O B O O O B B O O B O O Ca Ca Ca", "tags": "011111111000010101011101111100100011001111100111110000000001000010010111211122221121122112212122121221212111221211121122111121211211222121222221111111111111111111111111111", "positions_angstrom": [[6.223, 4.49, 6.694], [6.186, 4.3, 9.775], [8.484, 2.618, 10.808], [3.774, 2.923, 12.377], [8.316, 10.411, 12.996], [1.69, 5.915, 10.337], [1.072, 4.977, 9.224], [9.537, 1.002, 13.21], [6.245, 5.277, 18.963], [4.187, 0.811, 6.044], [7.568, 8.087, 6.145], [6.368, 3.982, 8.222], [7.666, 4.291, 5.946], [6.0, 8.48, 14.784], [9.73, 7.758, 7.626], [4.298, 1.414, 12.119], [4.166, 2.169, 8.238], [6.756, 10.432, 12.502], [9.373, 4.705, 7.881], [5.512, 2.902, 17.292], [3.196, 0.527, 12.89], [1.9, 10.076, 12.774], [4.89, 8.663, 6.499], [8.997, 2.243, 12.292], [4.723, 6.958, 12.698], [5.256, 7.511, 11.264], [6.704, 5.758, 10.02], [6.718, 10.117, 10.911], [3.679, 10.112, 8.337], [10.27, 10.38, 7.354], [7.428, 0.054, 9.511], [9.988, 9.17, 8.368], [6.169, 7.696, 6.954], [6.127, 0.39, 8.519], [6.599, 7.346, 10.211], [3.859, 4.334, 11.616], [9.416, 6.224, 5.597], [9.2, 7.764, 6.092], [9.677, 3.546, 10.254], [4.624, 5.298, 12.669], [2.591, 7.262, 15.536], [2.063, 9.289, 11.372], [1.623, 8.274, 10.231], [8.571, 9.499, 9.045], [10.389, 3.931, 8.893], [7.879, 7.755, 11.043], [8.337, 1.362, 9.815], [7.043, 3.341, 10.774], [0.612, 7.077, 10.897], [5.965, 9.444, 13.476], [9.216, 4.729, 6.25], [3.746, 9.859, 6.717], [6.428, 7.874, 8.578], [5.076, 3.48, 6.089], [2.205, 9.547, 6.176], [0.645, 10.102, 6.021], [0.906, 2.618, 6.351], [0.977, 9.071, 8.988], [0.717, 1.18, 5.549], [4.622, 4.181, 10.216], [3.995, 2.358, 6.617], [5.842, 6.102, 6.656], [2.51, 2.918, 6.225], [4.596, 0.791, 9.0], [4.298, 1.0, 10.556], [0.59, 2.769, 7.971], [10.373, 3.712, 5.674], [2.679, 7.105, 9.759], [10.183, 8.895, 5.326], [5.675, 7.067, 14.032], [5.833, 1.286, 12.654], [3.241, 7.41, 13.163], [9.815, 4.653, 22.852], [5.264, 4.965, 16.338], [9.89, 6.698, 20.249], [3.76, 6.543, 18.294], [1.066, 0.518, 23.145], [6.315, 8.427, 24.242], [2.811, 3.18, 24.244], [6.315, 9.9, 22.853], [9.671, 5.482, 13.772], [9.682, 2.24, 20.473], [6.314, 1.928, 22.66], [1.147, 0.64, 21.077], [4.528, 0.831, 21.091], [4.563, 1.884, 24.617], [1.064, 1.888, 24.618], [8.068, 9.577, 17.38], [6.248, 1.812, 20.523], [9.814, 3.182, 24.245], [2.816, 9.903, 22.859], [8.453, 9.93, 19.269], [6.311, 3.179, 24.244], [2.727, 0.945, 18.965], [1.064, 7.136, 24.618], [9.818, 8.431, 24.246], [6.421, 6.718, 20.369], [2.815, 1.931, 22.659], [9.965, 8.726, 19.841], [4.564, 0.517, 23.144], [4.562, 5.765, 23.138], [3.483, 8.16, 17.151], [6.318, 7.177, 22.655], [8.093, 5.995, 21.096], [8.06, 1.884, 24.616], [1.349, 9.989, 19.44], [6.328, 0.359, 19.04], [2.921, 2.157, 20.511], [8.065, 7.134, 24.611], [1.064, 5.77, 23.142], [8.214, 4.696, 18.374], [1.06, 4.331, 24.671], [7.816, 2.92, 19.691], [0.801, 2.631, 17.075], [4.603, 6.14, 20.973], [4.563, 4.325, 24.666], [0.964, 4.276, 18.499], [1.042, 5.91, 21.125], [9.82, 1.933, 22.661], [2.815, 8.429, 24.244], [1.846, 9.263, 17.463], [1.879, 9.177, 14.129], [2.74, 1.673, 16.04], [8.482, 6.658, 18.738], [8.063, 4.326, 24.667], [9.757, 4.403, 19.716], [9.817, 9.903, 22.858], [2.803, 4.474, 19.594], [4.644, 9.303, 18.461], [6.314, 4.65, 22.852], [2.714, 6.579, 20.253], [8.108, 0.685, 20.982], [4.566, 7.132, 24.611], [2.813, 7.18, 22.658], [9.825, 7.182, 22.658], [1.032, 2.852, 20.012], [8.063, 5.765, 23.14], [2.396, 8.498, 20.091], [2.811, 4.653, 22.856], [8.064, 0.515, 23.145], [4.566, 9.574, 24.669], [8.063, 9.575, 24.67], [1.067, 9.579, 24.674], [4.433, 4.485, 18.324], [2.374, 4.96, 11.438], [3.446, 5.066, 14.976], [0.45, 0.34, 12.676], [7.512, 8.424, 15.352], [9.317, 7.384, 12.594], [2.746, 3.902, 17.071], [1.243, 4.807, 14.723], [0.92, 7.04, 13.825], [6.13, 3.92, 16.582], [0.487, 5.706, 14.056], [4.762, 2.979, 19.799], [4.428, 0.935, 17.373], [9.77, 8.882, 15.885], [8.468, 8.987, 16.206], [7.498, 3.998, 16.52], [0.984, 6.389, 18.732], [9.906, 4.892, 17.192], [5.751, 9.583, 19.122], [2.114, 2.675, 16.67], [9.905, 0.782, 19.02], [4.89, 8.915, 15.87], [2.193, 7.711, 14.164], [9.766, 1.47, 14.705], [6.574, 8.676, 19.799], [0.786, 0.225, 15.933], [9.666, 3.684, 15.301], [0.258, 7.008, 16.595]]}, "structure_after_r2SCAN": {"cell_angstrom": [10.5, 10.5, 30.0], "elements": "Si Si Si O O Si O Si O O O O O Si O Si O Si O O O Si O O Si O O O O O Si Si Si O Si Si O Si O O O O Si O Si O O O O O Si Si O O O Si Si O O O Si O O Si O O O O O O O O O O Hf O Hf Hf Hf O O Hf O O O O O O Hf Hf O Hf Hf O O Hf Hf O O Hf Hf Hf O O O Hf O Hf O Hf Hf O O O O O Hf O O Hf O O O O O O O O O O Hf O O O O O Hf O O Hf O O O Hf O Ca O O Ca O O O B B O Ca O B O O O B B O O B O O Ca Ca Ca", "tags": "011111111000010101011101111100100011001111100111110000000001000010010111211122221121122112212122121221212111221211121122111121211211222121222221111111111111111111111111111", "positions_angstrom": [[6.223, 4.49, 6.694], [6.26, 4.331, 9.768], [8.499, 2.583, 10.688], [3.82, 2.981, 12.296], [8.222, 10.401, 13.141], [1.722, 5.929, 10.272], [1.075, 4.98, 9.191], [9.561, 0.843, 13.076], [6.729, 5.194, 18.558], [4.187, 0.811, 6.044], [7.568, 8.087, 6.145], [6.368, 3.982, 8.222], [7.666, 4.291, 5.946], [6.004, 8.48, 14.626], [9.73, 7.758, 7.626], [4.253, 1.449, 12.106], [4.166, 2.169, 8.238], [6.731, 10.476, 12.489], [9.373, 4.705, 7.881], [5.962, 2.716, 16.924], [3.011, 0.683, 12.778], [1.918, 10.017, 12.625], [4.89, 8.663, 6.499], [9.011, 2.034, 12.108], [4.836, 6.962, 12.579], [5.356, 7.486, 11.146], [6.923, 5.741, 10.009], [6.856, 10.322, 10.902], [3.679, 10.112, 8.337], [10.27, 10.38, 7.354], [7.473, 0.126, 9.437], [9.988, 9.17, 8.368], [6.169, 7.696, 6.954], [6.127, 0.39, 8.519], [6.736, 7.337, 10.178], [3.908, 4.379, 11.537], [9.416, 6.224, 5.597], [9.2, 7.764, 6.092], [9.687, 3.579, 10.264], [4.734, 5.31, 12.565], [2.81, 7.244, 15.4], [2.274, 9.277, 11.243], [1.704, 8.265, 10.161], [8.571, 9.499, 9.045], [10.389, 3.931, 8.893], [7.958, 7.823, 11.062], [8.389, 1.461, 9.538], [7.045, 3.284, 10.747], [0.696, 7.109, 10.873], [5.903, 9.348, 13.258], [9.216, 4.729, 6.25], [3.746, 9.859, 6.717], [6.428, 7.874, 8.578], [5.076, 3.48, 6.089], [2.205, 9.547, 6.176], [0.645, 10.102, 6.021], [0.906, 2.618, 6.351], [0.977, 9.071, 8.988], [0.717, 1.18, 5.549], [4.682, 4.287, 10.143], [3.995, 2.358, 6.617], [5.842, 6.102, 6.656], [2.51, 2.918, 6.225], [4.596, 0.791, 9.0], [4.342, 0.996, 10.559], [0.59, 2.769, 7.971], [10.373, 3.712, 5.674], [2.709, 7.086, 9.627], [10.183, 8.895, 5.326], [5.713, 7.017, 13.976], [5.744, 1.27, 12.751], [3.366, 7.433, 13.004], [10.323, 4.568, 22.426], [5.708, 4.768, 15.957], [10.371, 6.6, 19.832], [4.223, 6.385, 17.874], [1.574, 0.433, 22.72], [6.822, 8.342, 23.816], [3.318, 3.095, 23.819], [6.822, 9.816, 22.427], [9.942, 5.455, 13.539], [10.164, 2.185, 20.057], [6.822, 1.843, 22.234], [1.684, 0.559, 20.677], [5.027, 0.714, 20.654], [5.07, 1.799, 24.192], [1.572, 1.804, 24.192], [8.695, 9.518, 16.982], [6.724, 1.708, 20.096], [10.322, 3.097, 23.819], [3.324, 9.818, 22.433], [8.946, 9.846, 18.884], [6.819, 3.094, 23.818], [3.196, 0.816, 18.532], [1.572, 7.052, 24.192], [10.325, 8.346, 23.821], [6.909, 6.636, 19.954], [3.323, 1.846, 22.233], [10.448, 8.635, 19.495], [5.072, 0.432, 22.718], [5.07, 5.68, 22.712], [3.639, 8.128, 17.078], [6.825, 7.092, 22.23], [8.577, 5.895, 20.661], [8.568, 1.799, 24.19], [1.766, 9.915, 19.041], [6.834, 0.252, 18.621], [3.396, 2.034, 20.082], [8.573, 7.049, 24.185], [1.572, 5.685, 22.716], [8.672, 4.594, 17.974], [1.568, 4.246, 24.245], [8.294, 2.826, 19.267], [1.202, 2.561, 16.648], [5.104, 6.043, 20.556], [5.071, 4.24, 24.24], [1.424, 4.194, 18.056], [1.532, 5.847, 20.705], [10.328, 1.848, 22.235], [3.323, 8.344, 23.819], [1.901, 9.219, 17.093], [2.047, 9.171, 13.999], [3.117, 1.522, 15.673], [8.998, 6.588, 18.293], [8.57, 4.241, 24.241], [10.235, 4.307, 19.313], [10.325, 9.818, 22.432], [3.268, 4.389, 19.199], [5.116, 9.184, 18.142], [6.821, 4.566, 22.427], [3.215, 6.426, 19.832], [8.612, 0.612, 20.567], [5.074, 7.047, 24.185], [3.321, 7.095, 22.232], [10.333, 7.098, 22.233], [1.515, 2.745, 19.554], [8.571, 5.68, 22.714], [2.962, 8.346, 19.331], [3.319, 4.568, 22.43], [8.572, 0.43, 22.719], [5.074, 9.489, 24.244], [8.571, 9.49, 24.244], [1.574, 9.494, 24.249], [4.922, 4.353, 17.938], [2.432, 4.998, 11.365], [3.765, 5.141, 14.809], [0.343, -0.001, 12.458], [7.494, 8.457, 15.207], [9.434, 7.536, 12.722], [3.189, 3.756, 16.706], [1.593, 4.731, 14.322], [1.119, 7.032, 13.734], [6.577, 3.73, 16.205], [0.766, 5.665, 13.803], [5.238, 2.908, 19.448], [4.878, 0.738, 16.836], [9.85, 8.683, 15.087], [8.699, 8.918, 15.739], [7.946, 3.834, 16.165], [1.452, 6.29, 18.306], [10.342, 4.818, 16.803], [6.25, 9.483, 18.732], [2.531, 2.555, 16.274], [10.416, 0.69, 18.63], [4.901, 9.014, 15.668], [2.376, 7.707, 14.048], [9.999, 1.41, 14.477], [7.107, 8.578, 19.382], [1.027, 0.252, 15.675], [10.042, 3.621, 14.93], [0.457, 7.049, 16.31]]}, "run_times": ["melt and quench of 2 cells with the learned potential PET-MAD, 64 runs (171 atoms): 2,069 to 6,524 s each on 4 vCPUs (AMD EPYC, Intel Xeon).", "r²SCAN relaxation, 128 runs (171 atoms): 123 to 849 s each on 16 vCPUs (AMD EPYC, Intel Xeon).", "HSE06 single point, 4 runs (171 atoms): 473 to 707 s each on 16 vCPUs (AMD EPYC)."]}